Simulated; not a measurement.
{"subject": "Segregation of P in place of Al to the coincidence interface of IrAl(110) with Ta-terminated WC-type TaN(0001)", "series": ["Guests in place of Al at the coincidence interface of IrAl(110) with Ta-terminated WC-type TaN(0001), in which the guest changes", "P in place of Al at the interfaces of IrAl (CsCl type), in which the other material or the faces that meet changes"], "method": "Plane-wave PAW r²SCAN, at a cutoff of 570 eV, with no spin–orbit coupling, zero-point energy or entropy. The periodic cell has 220 sites and one guest for every 1.14 nm² of the interface, 9.9 Å from its images. Its size is fixed, and its second interface, whose atoms are held, is 13.0 Å away across the IrAl. The learned potential PET-MAD proposed forms at the interface from 80 starts. r²SCAN relaxed 8 of those forms, mostly the likeliest to be lowest. The perfect crystal, in a cell of 128 sites, was searched likewise. Throughout, the perfect crystal included, the guest replaces one Al atom. It may prefer another sort of site, which isn't compared here. A guest beside a vacancy wasn't tried, and a large one may lie lower there. Nor was it tried on the sites of the TaN or inside that, where it may lie lower. Relaxations ran to 0.015 eV/Å, looser than the program's default, on 4 k-points with a Gaussian smearing of 0.25 eV. Each energy is a single point on 21 k-points, at a smearing of 0.15 eV, with a search for lower electronic states, extrapolated to no smearing. In those the program solves a few k-points and interpolates to the rest, which isn't its default, and the search's trials take a coarser mesh. The other cells' meshes are about as dense. The other methods are such single points on r²SCAN's lowest structures, scaled to their own volume of IrAl: PBEsol (480 eV, lengths × 0.9984) and RPBE (480 eV, lengths × 1.0128). Neighbours are an element's atoms up to 1.25 times as far as its nearest. A Bader charge is left out where the program warned that the basins are ill-defined. A segregation energy is a form's energy less that of the guest's lowest form in the perfect crystal, so a negative one means that the interface binds it. Whether the guest would dissolve or precipitate isn't tested.", "known_errors": "In our tests on 6 cases at interfaces, twice the area moved the lowest segregation energy by 0.04 eV on average (8% of the mean size, and at most 0.11 eV), and the change in the work of separation by 0.07 eV on average (8% of the mean size, and at most 0.18 eV). Harder searches on other potentials found a form over 0.05 eV lower, in the bulk or at the interface, in none of 20 random cases, and on the faces in 4 of 20. None of those tests had a compound wire or SiO2. Perfect IrAl is barely stable against vacancies, and in r²SCAN slightly unstable. ", "lab_check": "Too few measurements could be compared to pass or fail our segregation energies at interfaces. Against the only one, a loosely measured enthalpy at Al's interface with Al₂O₃, r²SCAN bound the guest too weakly, by 57% of the measured size.", "clean_interface": {"method": "r²SCAN", "surface_cells_of_wire_and_partner": [9, 16], "angle_between_their_shortest_lattice_vectors_deg": 5.9, "wire_strain_percent": 0, "partner_principal_strains_percent": [-0.4, -4.2], "wire_thickness_A": 13.0, "partner_thickness_A": 11.1, "wire_atoms_in_a_full_layer": 18, "wire_atoms_added_at_the_interface": 0, "wires_outer_layers": [{"atoms": 18, "spacing_from_the_partners_first_layer_A": 2.38}], "pairs_across_the_interface": {"Al-N": {"shortest_A": 3.87}, "Al-Ta": {"shortest_A": 2.74, "within_3.49_A": {"pairs_per_nm2": 24.5, "mean_A": 2.96}}, "Ir-N": {"shortest_A": 3.82}, "Ir-Ta": {"shortest_A": 2.73, "within_3.73_A": {"pairs_per_nm2": 27.2, "mean_A": 3.01}}}, "work_of_separation_J_m2": 4.76, "work_of_parting_one_layer_within_the_wire_J_m2": 3.9, "found_by": "learned potentials' searches over translations and the number of the wire's formula units, with the lowest forms relaxed in r²SCAN. The orientation and termination were chosen, and the interface was kept sharp."}, "in_the_perfect_crystal": [{"form": "in place of Al", "r²SCAN": {"site_without_the_guest": {"neighbours": "8 Ir at a mean 2.59 Å and 6 Al at a mean 2.99 Å", "Voronoi_volume_A3": 13.4}, "guest_to_neighbours_A": {"Ir": [2.55, 2.55, 2.55, 2.55, 2.55, 2.55, 2.55, 2.55], "Al": [3.03, 3.03, 3.03, 3.03, 3.03, 3.03]}, "guest_Voronoi_volume_A3": 13.1, "largest_move_of_the_host_A": 0.04, "guest_Bader_charge_e": 0.1}}], "at_the_interface": [{"form": "in place of Al, 1.2 Å from the plane", "such_places_per_nm2": 0.88, "r²SCAN": {"site_without_the_guest": {"neighbours": "6 Ir at a mean 2.59 Å, 3 Ta at a mean 2.99 Å and 4 Al at a mean 2.97 Å", "Voronoi_volume_A3": 14.3}, "guest_off_that_site_A": 0.31, "guest_to_neighbours_A": {"Ir": [2.38, 2.42, 2.48, 2.55, 2.89], "Ta": [2.49, 2.52], "Al": [3.0, 3.08, 3.23, 3.27]}, "guest_Voronoi_volume_A3": 13.7, "largest_move_of_the_host_A": 0.16, "guest_Bader_charge_e": -0.38, "segregation_energy_eV": -2.25}}, {"form": "in place of Al, 1.2 Å from the plane", "such_places_per_nm2": 0.88, "r²SCAN": {"site_without_the_guest": {"neighbours": "6 Ir at a mean 2.59 Å, 3 Ta at a mean 2.96 Å and 4 Al at a mean 2.98 Å", "Voronoi_volume_A3": 14.3}, "guest_off_that_site_A": 0.36, "guest_to_neighbours_A": {"Ir": [2.37, 2.41, 2.46, 2.6, 2.86], "Ta": [2.48, 2.55], "Al": [2.98, 3.14, 3.19, 3.31]}, "guest_Voronoi_volume_A3": 13.7, "largest_move_of_the_host_A": 0.26, "guest_Bader_charge_e": -0.37, "segregation_energy_eV": -2.13}}, {"form": "in place of Al, 1.2 Å from the plane", "such_places_per_nm2": 0.88, "r²SCAN": {"site_without_the_guest": {"neighbours": "6 Ir at a mean 2.59 Å, 3 Ta at a mean 2.94 Å and 4 Al at a mean 2.97 Å", "Voronoi_volume_A3": 14.3}, "guest_off_that_site_A": 0.31, "guest_to_neighbours_A": {"Ir": [2.39, 2.4, 2.48, 2.6, 2.92, 2.94], "Ta": [2.5, 2.52], "Al": [3.02, 3.04, 3.23, 3.28]}, "guest_Voronoi_volume_A3": 13.7, "largest_move_of_the_host_A": 0.24, "guest_Bader_charge_e": -0.39, "segregation_energy_eV": -2.11}}, {"form": "in place of Al, 0.7 Å from the plane (the roomiest site)", "such_places_per_nm2": 0.88, "r²SCAN": {"site_without_the_guest": {"neighbours": "6 Ir at a mean 2.62 Å, 3 Ta at a mean 2.97 Å and 4 Al at a mean 3.01 Å", "Voronoi_volume_A3": 14.8}, "guest_off_that_site_A": 0.9, "guest_to_neighbours_A": {"Ir": [2.3, 2.41, 2.61], "Ta": [2.46, 2.6, 2.64], "Al": [2.49]}, "guest_Voronoi_volume_A3": 14.6, "largest_move_of_the_host_A": 0.21, "segregation_energy_eV": -1.91}}, {"form": "in place of Al, 0.7 Å from the plane", "such_places_per_nm2": 0.88, "r²SCAN": {"site_without_the_guest": {"neighbours": "6 Ir at a mean 2.63 Å, 3 Ta at a mean 2.91 Å and 4 Al at a mean 3.00 Å", "Voronoi_volume_A3": 14.8}, "guest_off_that_site_A": 0.74, "guest_to_neighbours_A": {"Ir": [2.33, 2.39, 2.65], "Al": [2.52], "Ta": [2.53, 2.55, 2.6]}, "guest_Voronoi_volume_A3": 14.6, "largest_move_of_the_host_A": 0.19, "guest_Bader_charge_e": -0.8, "segregation_energy_eV": -1.85}}, {"form": "in place of Al, 1.2 Å from the plane", "such_places_per_nm2": 0.88, "r²SCAN": {"site_without_the_guest": {"neighbours": "6 Ir at a mean 2.60 Å, 3 Ta at a mean 2.91 Å and 4 Al at a mean 2.98 Å", "Voronoi_volume_A3": 14.4}, "guest_off_that_site_A": 0.35, "guest_to_neighbours_A": {"Ir": [2.39, 2.42, 2.44, 2.69, 2.88, 2.96], "Ta": [2.53, 2.54, 3.04], "Al": [2.98, 3.1, 3.22, 3.32]}, "guest_Voronoi_volume_A3": 13.8, "largest_move_of_the_host_A": 0.27, "guest_Bader_charge_e": -0.39, "segregation_energy_eV": -1.84}}, {"form": "in place of Al, 3.3 Å from the plane (the tightest site)", "such_places_per_nm2": 0.88, "r²SCAN": {"site_without_the_guest": {"neighbours": "8 Ir at a mean 2.59 Å and 6 Al at a mean 2.99 Å", "Voronoi_volume_A3": 13.4}, "guest_to_neighbours_A": {"Ir": [2.4, 2.47, 2.48, 2.49, 2.58, 2.59, 2.6, 2.61], "Al": [3.01, 3.02, 3.02, 3.07, 3.1, 3.1]}, "guest_Voronoi_volume_A3": 12.8, "largest_move_of_the_host_A": 0.13, "guest_Bader_charge_e": 0.1, "segregation_energy_eV": -0.86}}], "lowest_form": {"segregation_energy_eV": {"r²SCAN": -2.25, "PBEsol": -1.94, "RPBE": -1.81}, "agreement": "The methods agree on the sign. In r²SCAN, PBEsol and RPBE the interface binds the guest. They span 0.44 eV, or 20% of the largest."}, "cohesion": {"method": "The cell is parted between its two materials by 13 Å of vacuum, with a dipole correction, and relaxed. The change in the work of separation is the guest's energy on the faces less that in its lowest form at the interface (Rice and Wang's measure), so a positive one strengthens it and a negative one embrittles it. This is ideal brittle parting, with no plasticity, and it matters only as far as the guest gathers there. r²SCAN relaxed 3 of the potential's forms on the faces. The two materials stay joined at the cell's second interface.", "lab_check": "This sort missed its lab check, of the sign of a guest's effect on adhesion. With the guest in the lowest form that counted on either face, r²SCAN (in some cases r²SCAN+rVV10) had the right sign in 12 of 13 cases where it lowers a measured adhesion, and in 6 of 11 where it raises one (3 of 11 before we found values on oxides' faces unsound, and stopped counting them). With the guest kept on the wire's face those were 9 of 13 and 9 of 11. Most of the measurements are loose, and a bare face can be far more reactive than a real one.", "doubts": ["Some of these results are doubtful; see the notes after them."], "with_the_guest_on_the_face_of_the_wire": {"form": "in place of Al, in the outermost plane of the face of IrAl", "r²SCAN": {"site_without_the_guest": {"neighbours": "6 Ir at a mean 2.65 Å and 4 Al at a mean 3.02 Å"}, "guest_to_neighbours_A": {"Ir": [2.46, 2.46, 2.48, 2.48, 2.8, 2.8], "Al": [3.06, 3.07, 3.16, 3.16]}, "largest_move_of_the_host_A": 0.15, "guest_Bader_charge_e": -0.06, "change_in_work_function_eV": -0.04, "segregation_energy_eV": -2.98}, "change_in_work_of_separation_eV_per_guest": {"r²SCAN": -0.73, "PBEsol": -0.56, "RPBE": -0.6}, "at_this_coverage": {"r²SCAN": {"J_m2": -0.1, "percent_of_the_clean_work": -2.2}}, "agreement": "The methods agree on the sign. In r²SCAN, PBEsol and RPBE it lowers the work of separation of the interface. They span 0.17 eV, or 23% of the largest."}, "with_the_guest_on_the_face_of_the_other_material": {"form": "1.8 Å beyond the outermost plane of the face of TaN, with one Al site left empty on the other face", "r²SCAN": {"site_without_the_guest": {"neighbours": "6 Ir at a mean 2.65 Å and 4 Al at a mean 3.02 Å"}, "guest_to_neighbours_A": {"Ta": [2.47, 2.5, 2.51], "N": [3.28]}, "largest_move_of_the_host_A": 0.08, "guest_Bader_charge_e": -1.06, "change_in_work_function_eV": 0.09, "segregation_energy_eV": -2.63}, "change_in_work_of_separation_eV_per_guest": {"r²SCAN": -0.38, "PBEsol": 0.26, "RPBE": -0.48}, "at_this_coverage": {"r²SCAN": {"J_m2": -0.05, "percent_of_the_clean_work": -1.1}}, "agreement": "The methods disagree on the sign. In r²SCAN and RPBE it lowers the work of this parting, which isn't the easiest. In PBEsol it raises the work of this parting, which isn't the easiest. They span 0.74 eV, or 154% of the largest."}, "notes_on_the_results": {"doubts": ["In r²SCAN, on the faces, the cell without the guest is magnetic, which may be an artefact.", "The clean IrAl parts more easily within itself, so this isn't where the joint would break, and its own atoms may also gain by staying on the other face."]}}, "structure": {"about": "The lowest form at the interface, relaxed in r²SCAN, in Å, from the guest outwards. The interface is normal to z.", "cell": [[8.981, 4.234, 0.0], [-8.981, 8.467, 0.0], [-0.547, 1.34, 24.128]], "atoms": "P 0.00 0.00 0.00; Ir 1.33 -1.96 -0.29; Ir -1.43 1.92 -0.38; Ir 1.47 1.97 -0.37; Ta -1.38 0.16 2.06; Ta 1.45 -0.06 2.07; Ir -1.54 -2.01 -0.30; Ir 1.42 -0.05 -2.52; Ir -1.57 -0.06 -2.53; Al 2.98 -0.01 -0.32; Al -3.06 -0.03 -0.37; Al -0.06 2.05 -2.49; Ta -0.18 -2.48 2.09; Al -0.09 -2.16 -2.46; Ta 0.28 2.57 2.08; N 0.13 0.91 3.55; Al -0.07 4.12 -0.29; N -1.53 -1.48 3.54; N 1.30 -1.73 3.55; Al -0.16 -4.23 -0.25; Ta -2.45 2.81 2.08; Ta -3.04 -2.23 2.06; Ta 2.65 -2.69 2.08; Ta 3.07 2.26 2.04; Al 2.89 -2.16 -2.39; Al 2.93 2.05 -2.46; Al -3.07 2.05 -2.40; Al -3.06 -2.16 -2.45; Al -0.08 -0.06 -4.59; N -2.67 1.17 3.55; N 2.96 0.66 3.56; Ta -4.19 0.43 2.10; Ta 4.31 -0.29 2.10; Ir 4.32 -2.12 -0.25; Ir 4.47 2.10 -0.31; Ir -4.56 2.02 -0.28; Ir 1.41 4.16 -2.43; Ir -1.59 4.16 -2.41; Ir 4.42 -0.04 -2.47; Ir 1.39 -4.28 -2.39; Al 2.82 -4.26 -0.26; N -0.97 3.58 3.57; Ir -1.59 -4.27 -2.42; Ta -1.34 0.20 4.99; N 1.83 3.30 3.54; Al -3.09 4.14 -0.28; Ta 1.47 -0.06 4.99; Ir -4.58 -0.07 -2.48; Ir 1.42 2.06 -4.59; Ir 1.42 -2.19 -4.56; Ir -1.59 2.06 -4.57; Ir -1.58 -2.18 -4.58; Al 2.91 -0.06 -4.56; N -0.37 -4.09 3.59; Al -3.07 -0.06 -4.57; Ta -0.21 -2.43 5.01; Ta 1.00 -5.05 2.15; Ta 0.35 2.59 5.00; Ta -0.74 5.26 2.11; N -4.35 -1.22 3.53; N 4.11 -1.98 3.55; Al 5.89 -0.01 -0.27; Al -6.03 -0.10 -0.32; N 2.44 -4.35 3.59; Al -0.09 4.17 -4.53; Ta -3.02 -2.17 5.00; Al -0.09 -4.30 -4.52; Ta 2.60 -2.69 5.01; Ta -2.46 2.86 5.00; Ta 3.15 2.32 4.99; Ta -5.20 3.13 2.11; N -3.75 3.85 3.58; Ta -4.15 0.47 5.00; N 0.16 0.92 6.45; Ta 5.46 -2.95 2.10; Ir 4.38 -4.30 -2.40; Ta 4.28 -0.32 5.00; N -5.45 1.46 3.57; Ir 4.41 -2.18 -4.53; Al 5.88 -2.18 -2.36; Ir -4.58 2.06 -4.53; N -1.53 -1.46 6.46; N 1.28 -1.73 6.47; N 5.79 0.40 3.58; Ir -4.57 -2.18 -4.58; Ir 1.41 -0.06 -6.69; Al -6.10 2.05 -2.34; Al 2.90 -4.30 -4.50; Al -3.09 4.17 -4.51; Ir -1.59 -0.06 -6.69; Al -0.09 2.05 -6.69; Al -0.08 -2.18 -6.68; N -2.64 1.19 6.45; N 2.96 0.65 6.45; Ta 0.92 -5.07 5.03; Ta -0.77 5.24 5.02; Ta -6.97 0.75 2.11; N -0.96 3.57 6.45; Al 5.90 -0.06 -4.55; N 1.85 3.30 6.45; Ta 7.16 -0.57 2.14; Al 2.91 2.05 -6.70; Al 2.92 -2.18 -6.66; Al -6.07 -0.06 -4.55; Ir 7.29 -2.14 -0.22; Al -3.09 2.06 -6.66; N -0.40 -4.10 6.48; Al -3.08 -2.18 -6.69; N -4.33 -1.20 6.45; Ta -5.25 3.13 5.02; N 4.09 -1.99 6.47; Ir -7.66 2.04 -0.21; Ta 5.41 -2.96 5.02; Ir 1.41 4.17 -6.65; Ir -1.58 4.17 -6.63; Ir 4.40 -0.06 -6.67; Ir 1.42 -4.29 -6.62; Ta -1.33 0.21 7.91; Ta 1.47 -0.06 7.91; Ir -1.58 -4.30 -6.65; Ir -4.58 -0.06 -6.67; N 6.92 -2.23 3.58; N 2.41 -4.37 6.48; Ta -0.22 -2.44 7.93; Ta 0.36 2.60 7.90; N -3.76 3.84 6.46; N -5.45 1.45 6.46; Ta -6.95 0.74 5.01; N 5.77 0.39 6.47; Ta 7.09 -0.58 5.03; Ta -3.02 -2.17 7.91; Ta -2.44 2.86 7.91; Ta 2.59 -2.70 7.93; Ta 3.16 2.33 7.90; Al -0.11 -0.07 -8.86; Ir 7.40 -2.18 -4.51; Ta -4.13 0.48 7.91; Ta 4.27 -0.32 7.92; Ir 4.41 -4.29 -6.62; Ir -7.58 2.05 -4.50; Ir 1.42 -2.19 -8.76; Ir 1.39 2.05 -8.80; Al 5.91 -2.18 -6.63; Ir -1.59 2.07 -8.77; N -8.25 1.74 3.59; Ir -1.59 -2.18 -8.78; Al -0.08 -6.41 -6.62; Al -6.07 2.06 -6.63; Al 2.90 -0.07 -8.86; Al -3.10 -0.07 -8.84; N 0.17 0.94 9.34; Al 8.87 -2.19 -2.33; Ta 0.91 -5.08 7.94; Ta -0.77 5.24 7.93; N -1.54 -1.46 9.36; N 1.25 -1.74 9.39; N 6.90 -2.25 6.48; Al -0.08 4.18 -8.79; Al -0.06 -4.29 -8.77; N -2.62 1.21 9.35; N 2.96 0.66 9.35; Ta -5.26 3.13 7.93; Ir 4.43 -2.19 -8.73; N -0.93 3.58 9.34; Ta 5.40 -2.96 7.93; Ir -4.58 2.07 -8.74; N 1.88 3.32 9.33; Ir -4.59 -2.18 -8.80; Al 2.93 -4.29 -8.75; Al -3.06 4.18 -8.76; N -0.43 -4.12 9.37; N -4.32 -1.18 9.34; N 4.06 -2.01 9.40; Ta -6.94 0.75 7.92; Al 5.91 -0.06 -8.81; N 2.40 -4.37 9.37; N -8.25 1.72 6.47; Ta 7.08 -0.59 7.94; Al -6.08 -0.06 -8.81; N -3.75 3.84 9.35; Ta -1.31 0.23 10.82; Ta 1.44 -0.06 10.82; N -5.43 1.47 9.37; N 5.74 0.37 9.36; Ir 1.34 -0.09 -10.99; Ir -1.68 -0.04 -10.98; Ta 0.44 2.62 10.78; Al -0.06 -2.22 -10.90; N 0.74 5.95 9.38; Al -0.15 2.09 -10.94; Ta -0.30 -2.51 10.87; Ta -2.38 2.89 10.80; Ta -3.04 -2.22 10.83; Al 2.99 -2.20 -10.87; Al 2.84 2.06 -10.94; Ta 2.52 -2.78 10.88; Ta 3.21 2.33 10.80; Al -3.12 2.09 -10.92; Al -3.10 -2.20 -10.93; Ta -4.08 0.50 10.82; Ta 4.21 -0.36 10.83; Ir 7.42 -2.18 -8.71; Ir -7.56 2.07 -8.71; Ir 1.50 -4.29 -10.86; Ir -1.51 -4.31 -10.85; Ir 4.43 -0.10 -10.91; Ir 1.38 4.24 -10.92; Ir -1.57 4.23 -10.91; N 6.89 -2.27 9.39; Ir -4.65 -0.01 -10.95; Ta 0.89 -5.09 10.84; Ta -0.74 5.21 10.86; Ta -5.22 3.15 10.83; Ta 5.38 -3.02 10.87; Ir 4.46 -4.26 -10.89; Al 5.99 -2.16 -10.88; Al -0.03 -6.37 -10.90; Al -6.07 2.09 -10.91; Ta -6.89 0.74 10.84; Ta 7.03 -0.62 10.84"}, "run_times": ["relaxations with the learned potential PET-MAD, which propose the guest's sites, 3 runs (128 to 220 atoms): 77 to 252 s each on 16 vCPUs (AMD EPYC, Intel Xeon).", "r²SCAN relaxation, 2 runs (128 atoms): 139 to 204 s each on 8 vCPUs (AMD EPYC).", "r²SCAN single point, with a search for lower electronic states, in the DFT code, 2 runs (128 to 220 atoms): 34 to 899 s each on one H200.", "r²SCAN single point, with a search for lower electronic states, in the DFT code (128 atoms): 346 s on 16 vCPUs (AMD EPYC).", "PBEsol stresses of the perfect crystal, for its lattice, in the DFT code (2 atoms): 8 s on 16 vCPUs (AMD EPYC).", "PBEsol single point, with a search for lower electronic states, in the DFT code, 3 runs (128 to 220 atoms): 103 to 1,453 s each on 16 vCPUs (AMD EPYC, Intel Xeon).", "RPBE stresses of the perfect crystal, for its lattice, in the DFT code (2 atoms): 8 s on 16 vCPUs (AMD EPYC).", "RPBE single point, with a search for lower electronic states, in the DFT code, 3 runs (128 to 220 atoms): 145 to 4,096 s each on 16 vCPUs (Intel Xeon, Intel Xeon Platinum 8259CL).", "r²SCAN relaxation, 2 runs (220 atoms): 25 s each on one H200.", "r²SCAN relaxation, 9 runs (220 atoms): 487 to 1,867 s each on 16 vCPUs (AMD EPYC, AMD EPYC 9755, Intel Xeon, Intel Xeon Platinum 8259CL).", "r²SCAN single point, with a search for lower electronic states, in the DFT code, 8 runs (220 atoms): 1,113 to 3,108 s each on 32 vCPUs (AMD EPYC, Intel Xeon).", "PBEsol single point, with a search for lower electronic states, in the DFT code, 2 runs (220 atoms): 41 to 67 s each on one H200.", "RPBE single point, with a search for lower electronic states, in the DFT code, 2 runs (220 atoms): 46 to 72 s each on one H200.", "r²SCAN relaxation, in which at least one calculation stopped for want of memory, 2 runs: 765 to 1,129 s each on 16 vCPUs (AMD EPYC, Intel Xeon).", "r²SCAN relaxation, 3 runs (220 atoms): 31 to 32 s each on one H100.", "r²SCAN relaxation (220 atoms): 364 s on 32 vCPUs (AMD EPYC).", "r²SCAN single point, with a search for lower electronic states, in the DFT code, 2 runs (220 atoms): 421 to 588 s each on one H100.", "PBEsol single point, with a search for lower electronic states, in the DFT code, 2 runs (220 atoms): 74 to 76 s each on one H100.", "RPBE single point, with a search for lower electronic states, in the DFT code, 2 runs (220 atoms): 86 to 95 s each on one H100."]}